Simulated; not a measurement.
{"formula": "Sb2Te3", "space_group": "R-3m", "property": "point defect", "of": {"defect": "Mg on Sb's site"}, "method": {"name": "HSE06 supercell at one k-point, with the atoms relaxed from where r²SCAN+rVV10 left them after a search in PBEsol, and corrected for its size, with r²SCAN+rVV10's changes of energy in a larger supercell of 95 atoms", "program": "VASP 6.6.1, with our DFT code for the band gap and the permittivities, and pydefect 0.10.1 for the correction", "known_error": "Only two deep acceptors' levels were checked, which were 0.06 and 0.13 eV deeper than measured; those tests had no larger supercell and no relaxation in the hybrid."}, "notes": ["Only the nearest neighbours are listed, so longer bonds may be left out.", "A shallow level's depth isn't the hybrid's own, since the model takes its mass and permittivity from the study in r²SCAN.", "The remaining notes are on the crystal's structure and ground state.", "The ground state's two gaps alone don't show whether spin–orbit coupling has inverted the bands.", "Without spin–orbit coupling, a narrow gap in r²SCAN+rVV10 of a compound of Sb, Te, Hg or Tl can be too wide as well as too narrow.", "With spin–orbit coupling a gap in r²SCAN+rVV10 is usually too narrow, unless the bands are inverted, so it needn't be nearer the real one than the gap without."], "caution": "Some of these results are doubtful; see the notes after them.", "values": {"host_band_gap_eV": 0.45, "stable_charges": [0, -1], "transition_levels": [{"charges": "0/-1", "above_valence_band_eV": 0.0, "below_conduction_band_eV": 0.45, "kind": "shallow acceptor"}]}, "structure": {"cell": {"a": 4.284, "c": 30.999}, "sites": [["Sb", "6c", 0, 0, 0.3971], ["Te", "3a", 0, 0, 0], ["Te", "6c", 0, 0, 0.2148]], "relaxed_in": "r²SCAN+rVV10", "starting_structure": "a measured one from the Crystallography Open Database"}, "ground_state": {"method": "r²SCAN+rVV10", "program": "our DFT code", "energy_above_hull_meV_per_atom": 0, "magnetic_order": "none"}, "notes_on_the_results": {"notes": ["Charges from +1 to −1 were calculated, in a supercell of 50 atoms whose images lie 11.3 Å apart. There, at one mean-value k-point, away from Γ, VASP relaxed twelve defect structures with PBEsol, and then, with r²SCAN+rVV10, the best at each charge that the defect held. A relaxation stops, often at its first step in the second functional, once it is predicted to gain under 4 meV more in the first or 8 meV in the second, and that gain is counted. One that runs out of steps may have up to 50 meV left. The size correction (after Kumagai and Oba) uses a static permittivity of 26 to over 200 by axis, from our DFT code's perturbation theory with r²SCAN. That functional gives this crystal a direct gap of only 0.31 eV, so the permittivity is a rough one, from a coarse k-mesh that avoids the points of high symmetry.", "VASP then relaxed the perfect cell and two of the defect's structures in HSE06, on the same lattice but without dispersion forces. The perfect cell's atoms moved by up to 0.06 Å, which gained 0.09 eV, and the defect's structures were given the same moves beforehand. The valence-band top is the perfect cell's highest level, moved by r²SCAN's step from its k-point to the true top. The gap of 0.45 eV is HSE06's by our DFT code on r²SCAN's structure, plus the 0.01 eV by which relaxing widened it at the cell's k-point. These values leave out spin–orbit coupling, which narrows the ground state's gap by 0.20 eV.", "With r²SCAN+rVV10, VASP also relaxed the states that are stable or nearly so in a larger supercell, of 95 atoms whose images lie 14.9 Å apart, and corrected them likewise. That changed their energies by −0.06 eV at −1. HSE06 wasn't run in that cell, and its energies at those charges are given the same changes.", "As the Fermi level rises through the gap, the defect's charge goes from 0 to −1. (0/−1) is shallow: no deeper state of its hole was found, and a hydrogen-like model with a calculated band mass of 0.14 free-electron masses binds it by under 0.01 eV. No positive state was found to be stable in the gap.", "Counting from the valence-band top, the study from r²SCAN+rVV10's energies, in HSE06's gap of 0.44 eV on r²SCAN's structure, has (0/−1) shallow, under 0.01 eV from the valence-band top by a hydrogen-like model.", "At a charge of −1, it has 6 Te at 2.94 to 3.06 Å, where Sb had 6 Te at 2.98 to 3.15 Å.", "In HSE06 some of the charge is in a band at a charge of 0, so that state is left out.", "The defect's own relaxation in HSE06 gained 0.01 eV at −1.", "These further numbers aren't settled. A state at a charge of 0 isn't counted, since some of the charge is in a band. If it is counted, then by HSE06's own states, at 0 and −1, (0/−1) lies 0.24 eV inside the valence band. The energy of so spread a hole depends on the cell. At its one k-point, the perfect crystal's highest filled level lies 0.29 eV below the valence-band top, and the hole gains up to 0.08 eV by exchange with itself.", "The remaining notes are on the crystal's structure and ground state.", "Learned potentials relaxed some other structures of this formula and put them higher, and DFT didn't calculate them, so one may still be lower."]}, "run_times": {"this_property": ["Our DFT code, r²SCAN single point, 2 runs (5 atoms): 3 s (64 k-points) and 5 s (338 k-points) on 4 vCPUs (AMD EPYC 9R45).", "Our DFT code, r²SCAN single point with band energies (5 atoms, 169 k-points, bands at 88 k-points): 3 s on 16 vCPUs (Intel Xeon).", "Our DFT code, r²SCAN single point with band energies, 4 runs (5 atoms): from 3 s (121 k-points, bands at 4 k-points) to 5 s (169 k-points, bands at 23 k-points) on 4 vCPUs, summing to 16 s.", "Our DFT code, HSE06 single point with band energies (5 atoms, 100 k-points, bands at 8 k-points): 64 s on 16 vCPUs (AMD EPYC).", "Our DFT code, r²SCAN DFPT permittivity and Born charges with their ground state (5 atoms, 50 k-points): 73 s on 4 vCPUs (AMD EPYC).", "Our DFT code, r²SCAN DFPT Γ-point phonons with their ground state (5 atoms, 50 k-points): 2.5 min on 4 vCPUs (AMD EPYC).", "pydefect, finite-size charge corrections, 13 runs: 2 to 4 s each on 4 vCPUs, summing to 33 s.", "Its runs, timed or not, include those on the perfect crystal, and the semilocal search for the defect's structures."]}}